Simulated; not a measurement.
{"formula": "Ba2AuZrTe5", "space_group": "Cmc2_1", "property": "Bader charges", "method": {"name": "r²SCAN+rVV10, with Bader's analysis of the density", "program": "our DFT code", "known_error": "In our tests on over 100 crystals, our DFT code's and VASP's mean charges of an element differed by 0.01 e in the median, and by about 0.3 e at most, in perchlorates, where our DFT code's match a calculation with all the electrons."}, "notes": ["Sites are numbered by element in the order of the structure's list, and are given only where an element's atoms differ by 0.05 e or more.", "A Bader charge is not an oxidation state: in a salt it's usually smaller, and in an alloy it also counts how the atoms share the space.", "Our own script averages the atoms' charges, and gives any maximum of the density on a bond between two like atoms of a non-metal or metalloid to those atoms.", "Electrons between the atoms, as in an electride, count as an atom's unless the density has a maximum there.", "The values leave out spin–orbit coupling."], "structure": {"cell": {"a": 4.348, "b": 19.975, "c": 13.697}, "sites": [["Ba", "4a", 0, 0.1176, 0], ["Ba", "4a", 0, 0.1264, 0.3654], ["Au", "4a", 0, 0.4291, 0.0983], ["Zr", "4a", 0, 0.1851, 0.686], ["Te", "4a", 0, 0.0392, 0.7085], ["Te", "4a", 0, 0.2976, 0.0397], ["Te", "4a", 0, 0.303, 0.331], ["Te", "4a", 0, 0.3344, 0.6823], ["Te", "4a", 0, 0.4979, 0.9255]], "relaxed_in": "r²SCAN+rVV10", "starting_structure": "a calculated one from the Alexandria database"}, "values": {"mean_charges_e": {"Ba": 1.38, "Au": -0.42, "Zr": 1.81, "Te": -0.83}, "charges_of_unlike_sites_e": {"Te1": -0.32, "Te2": -0.84, "Te3": -1.07, "Te4": -1.14, "Te5": -0.78}, "mean_basin_volumes_Å3": {"Ba": 27.5, "Au": 26.4, "Zr": 15.5, "Te": 40.1}}, "ground_state": {"method": "r²SCAN+rVV10", "program": "our DFT code", "energy_above_hull_meV_per_atom": 53, "magnetic_order": "none"}, "run_times": {"this_property": ["Our DFT code, r²SCAN+rVV10 single point with Bader charges (18 atoms, 160 k-points): 31 s on 16 vCPUs (AMD EPYC)."]}}